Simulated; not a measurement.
{"formula": "Cs2K4Be2O5", "space_group": "C2/m", "property": "band gap", "method": {"name": "HSE06, without phonons or spin–orbit coupling, but for the values that name the coupling", "program": "dft", "known_error": "In our tests on four oxides of alkali or alkaline-earth metals to which it gave over 4 eV, HSE06 was 1.0 to 1.7 eV narrower than the measured band gap."}, "notes": ["HSE06's band edges were sought on its k-mesh, at points where the ground state's bands lie at or near their edges, and where its own levels pointed to a narrower gap. So a place that symmetry doesn't fix is usually taken from those bands, and is only rough.", "Coordinates of k are in the reciprocal axes of the conventional cell.", "In hindsight, the tests on four oxides probably overstate HSE06's error by about a fifth, since for Li₂O and CaO they set its indirect gap against a measured one that is probably direct. With its direct gaps for those two, HSE06 is about 0.8 to 1.35 eV too narrow."], "structure": {"cell": {"a": 6.69, "b": 11.009, "c": 6.515, "beta": 95.35}, "sites": [["Cs", "4i", 0.3347, 0, 0.7012], ["K", "4g", 0, 0.236, 0], ["K", "4h", 0, 0.2264, 0.5], ["Be", "4i", 0.1789, 0, 0.1793], ["O", "2a", 0, 0, 0], ["O", "8j", 0.2329, 0.3757, 0.7357]], "relaxed_in": "r²SCAN", "starting_structure": "a guess, made by putting other elements into another crystal's structure, and relaxing or resizing it with learned potentials"}, "values": {"band_gap_eV": 4.15, "gap_type": "indirect, but nearly direct", "valence_top_at": "near k = (0, 0, 0.27)", "conduction_bottom_at": "Γ", "least_direct_gap_eV": 4.16, "least_direct_gap_at": "Γ", "band_gap_with_spin_orbit_eV": 4.15}, "ground_state": {"method": "r²SCAN", "program": "dft", "energy_above_hull_meV_per_atom": 0, "band_gap_eV": 3.29, "magnetic_order": "none"}, "notes_on_the_results": {"notes": ["At their nearest, the two edges' k-points lie 0.26 Å⁻¹ apart.", "Spin–orbit coupling doesn't change the gap in r²SCAN on this structure, and so is taken not to change HSE06's."]}, "run_times": {"this_property": ["HSE06 single point with band energies (13 atoms, 3×3×3 k-mesh, bands at 6 k-points): 14 s on 16 vCPUs (Intel Xeon).", "r²SCAN+SOC single point with band energies (13 atoms, 36 k-points, with a search for the band edges over many further k-points): 7 s on 16 vCPUs (Intel Xeon).", "Together these used 5.6 vCPU-minutes.", "Of these, the runs added for a study of the band edges with spin–orbit coupling (methods run: r²SCAN+SOC) used 1.9 vCPU-minutes.", "A calculation may also rest on runs that weren't added for it."]}}